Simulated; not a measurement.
{"formula": "N2S3Cl2", "space_group": "P2_1", "property": "effective masses", "method": {"name": "r²SCAN+rVV10 without spin–orbit coupling or phonons, as the bare bands' conductivity masses, averaged over each edge's carriers at 300 K", "program": "The DFT code and BoltzTraP2 26.3.1", "known_error": "We have no test on crystals of molecules, whose masses depend strongly on the functional, and whose real carriers often hop as small polarons."}, "notes": ["A carrier's mass is the harmonic mean over directions.", "The distance to the next band is the least at one k-point, among the states within 0.1 eV of the edge.", "Coordinates of k are in the reciprocal axes of the conventional cell."], "caution": "The crystal's structure or ground state is in some doubt; see the notes after the results.", "values": {"electron_mass_mₑ": 1.6, "electron_masses_by_direction_mₑ": {"at 4° from a": 0.67, "along b": 3.0, "at 4° from the normal to the ab plane": 11}, "electron_density_of_states_mass_mₑ": 3.2, "effective_density_of_conduction_states_at_300_K_per_cm3": 1.5e+20, "conduction_bottom_at": "near k = (0.51, 0, −0.24)", "distance_to_the_next_conduction_band_eV": 0.04, "hole_mass_mₑ": 2.4, "hole_masses_by_direction_mₑ": {"at 17° from the normal to the ab plane": 1.3, "along b": 3.3, "at 17° from a": 6.3}, "hole_density_of_states_mass_mₑ": 3.2, "effective_density_of_valence_states_at_300_K_per_cm3": 1.4e+20, "valence_top_at": "Γ", "distance_to_the_next_valence_band_eV": 0.09}, "structure": {"cell": {"a": 5.421, "b": 8.609, "c": 6.47, "beta": 103.62}, "sites": [["N", "2a", 0.2399, 0, 0.4788], ["N", "2a", 0.256, 0.2921, 0.4563], ["S", "2a", 0.1155, 0.2619, 0.2108], ["S", "2a", 0.1492, 0.0129, 0.2306], ["S", "2a", 0.3187, 0.1571, 0.6187], ["Cl", "2a", 0.1048, 0.6345, 0.2137], ["Cl", "2a", 0.492, 0.9763, 0.0951]], "relaxed_in": "r²SCAN+rVV10", "starting_structure": "a calculated one from the Materials Project"}, "ground_state": {"method": "r²SCAN+rVV10", "program": "dft", "energy_above_hull_meV_per_atom": 297, "magnetic_order": "none"}, "notes_on_the_results": {"notes": ["The remaining notes are on the crystal's structure and ground state.", "In our tests on crystals of molecules, so narrow a gap in r²SCAN+rVV10 was typically 25 to 40% narrower than HSE06's, which may itself be too narrow."]}, "run_times": {"this_property": ["r²SCAN+rVV10 single point with band energies, 5 runs (14 atoms, 36 k-points): from 8 s (bands at 62 k-points) to 28 s (bands at 320 k-points) on 16 vCPUs, summing to 89 s.", "r²SCAN+rVV10 single point with band energies (14 atoms, 36 k-points, bands at 1 k-point): 16 s on 4 vCPUs (Intel Xeon).", "BoltzTraP2, band interpolation and Boltzmann transport (14 atoms, 4 bands, 571 irreducible k-points): 4 s on 4 vCPUs (Intel Xeon).", "Together these used 25 vCPU-minutes."]}}